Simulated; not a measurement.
{"material": "amorphous Si₅₅B₃₇Al₈ oxide", "family": "silicate glasses and oxynitrides", "design": {"base": "Si", "second": "Al", "second_percent": 8, "third": "B", "third_percent": 37, "fourth": null, "fourth_percent": 0, "nitrogen": 0}, "nominal_atomic_percent": {"Al": 2.88, "B": 13.33, "O": 63.96, "Si": 19.82}, "method": "One cell of this glass, which learned potentials quenched from the melt and DFT then relaxed. One cell's values scatter about the glass's. Springs kept the hot anions from pairing. So fast a quench leaves more disorder than a real glass has, and the composition may really crystallise or unmix. VASP then calculated the cells in r²SCAN+rVV10 at one k-point, without spin. A cell counts as relaxed if no force is over 0.15 eV/Å. A learned potential proposes how the ions follow a strain or a field, and directions in which it slides are pinned. That can leave one cell's modulus a fifth too high. The moduli are Voigt's averages, an upper bound. Neighbours are counted within 1.32 times the cation's usual distance to its three nearest anions, and their means are over the cations. The mean bond length averages each kind of bond's median. The formation energy is from the elements' crystals and molecules, whose runs had their own cutoff and k-meshes, with no correction. The electrons' responses are plain r²SCAN's. The spectrum is of independent electrons on a finer mesh, with the empty bands raised by HSE06's shift. Tauc's line is fitted where α is 30,000 to 200,000 per cm, and no gap is given where it ends well below the cells' lowest transitions. The index is at 633 nm, from ε∞ in a finite field, with that spectrum's dispersion.", "check_against_measurements": {"summary": "Against measurements on dense films and bulk glasses of oxides and oxynitrides, this method's mean error, and its root-mean-square error in a change, were: density 1% low and 5% (45 cases); Young's modulus 18% low and 21% (29 cases); index 1% high and 3% (34 cases); dielectric constant κ 3% low and 37% (76 cases); Tauc gap 13% low and 23% (31 cases, and 1 with no value). Over amorphous materials of all sorts, they were 1% high and 2% for 50 bond lengths, and 1% high and 13% for 53 coordination numbers. No formation energy or thermal conductivity was compared.", "properties": {"density": {"bar": "met", "least_change_taken_as_resolved": "12%"}, "Young's modulus": {"bar": "missed, with an error in a change of 21% (23% among films), against a bar of 11% and 64% for predicting no change", "least_change_taken_as_resolved": "26%"}, "refractive index": {"bar": "missed, with an error in a change of 4.1% among films, against a bar of 3.5% and 19% for predicting no change", "least_change_taken_as_resolved": "7%"}, "dielectric constant κ": {"bar": "missed, with an error in a change of 37% (45% among films), against a bar of 15% and 90% for predicting no change", "least_change_taken_as_resolved": "45%"}, "Tauc gap": {"bar": "missed, with an error in a change of 23%, against a bar of 9% and 39% for predicting no change", "least_change_taken_as_resolved": "26%"}, "mean bond length": {"bar": "missed, with an error in a change of 2.7% among films, against a bar of 2% and 22% for predicting no change", "least_change_taken_as_resolved": "4%"}, "mean coordination number": {"bar": "missed, with an error in a change of 13% (15% among films), against a bar of 10% and 69% for predicting no change", "least_change_taken_as_resolved": "17%"}}}, "atoms_in_the_cell": {"Al": 3, "B": 13, "O": 64, "Si": 20}, "density_g_per_cm3": 2.15, "youngs_modulus_gpa": 58.2, "mean_coordination": 3.583, "mean_bond_length_angstrom": 1.556, "formation_energy_ev_per_atom": -2.819, "static_dielectric_constant": 3.845, "refractive_index": 1.477, "tauc_gap_ev": 7.782, "bulk_modulus_gpa": 33.088, "shear_modulus_gpa": 24.112, "electronic_dielectric_constant": 2.157, "hse06_gap_between_levels_at_gamma_ev": 6.735, "failures": [], "structure_from_the_learned_potential": {"cubic_cell_side_angstrom": 11.182, "positions_angstrom": {"Al": [[4.716, 7.541, 4.313], [10.815, 10.654, 0.794], [2.936, 1.516, 7.63]], "B": [[11.015, 8.156, 6.134], [6.648, 1.39, 5.896], [2.896, 9.905, 4.096], [9.556, 7.647, 8.034], [10.724, 4.325, 4.796], [5.698, 1.621, 7.939], [2.166, 10.694, 9.353], [2.264, 6.005, 8.501], [3.69, 7.626, 0.562], [5.764, 2.654, 3.891], [2.655, 6.556, 2.614], [0.995, 2.82, 6.073], [10.015, 3.797, 1.801]], "O": [[1.724, 3.303, 0.04], [5.315, 9.958, 9.976], [10.477, 7.289, 2.375], [4.19, 2.472, 0.297], [9.172, 6.704, 0.139], [5.546, 5.153, 1.316], [10.068, 7.405, 6.785], [6.219, 2.443, 5.146], [2.763, 6.925, 1.326], [7.387, 10.158, 8.424], [4.799, 7.042, 5.927], [6.913, 0.167, 5.357], [4.586, 1.148, 7.337], [3.209, 4.095, 2.088], [0.058, 1.792, 6.028], [9.859, 3.31, 4.44], [4.598, 6.996, 10.941], [3.065, 2.655, 9.111], [0.209, 0.37, 10.582], [1.71, 9.391, 9.369], [1.736, 4.851, 9.023], [2.45, 1.596, 2.023], [0.93, 10.57, 1.971], [8.859, 6.661, 8.68], [6.864, 1.643, 7.235], [9.119, 10.245, 6.473], [5.378, 3.959, 3.658], [1.983, 0.231, 8.231], [0.322, 2.545, 9.089], [4.822, 0.039, 1.068], [2.422, 11.081, 4.028], [7.333, 8.264, 10.191], [5.636, 8.036, 8.197], [6.024, 8.176, 3.46], [0.674, 9.004, 6.819], [1.598, 6.5, 3.405], [9.667, 8.897, 8.61], [3.583, 6.176, 8.133], [3.404, 8.772, 4.157], [3.968, 6.204, 3.252], [0.363, 1.529, 3.497], [3.216, 8.638, 7.337], [9.543, 0.499, 1.437], [11.065, 4.413, 1.916], [10.21, 9.09, 0.486], [9.257, 0.718, 4.48], [7.131, 1.403, 0.818], [1.378, 7.031, 8.371], [0.668, 4.062, 5.54], [5.624, 1.691, 2.94], [5.668, 2.139, 9.228], [8.084, 8.251, 1.882], [2.221, 2.624, 6.547], [6.819, 10.523, 2.473], [4.712, 4.511, 10.038], [8.915, 3.108, 1.656], [9.305, 2.068, 10.495], [6.937, 5.738, 10.313], [10.454, 5.587, 4.402], [3.632, 8.968, 0.63], [0.045, 8.039, 4.793], [8.274, 9.383, 4.232], [3.01, 11.116, 10.37], [9.729, 0.434, 8.554]], "Si": [[0.013, 6.829, 3.708], [8.731, 1.692, 0.786], [8.985, 10.274, 8.076], [1.458, 0.61, 2.8], [4.495, 2.925, 9.967], [6.405, 9.096, 9.17], [4.339, 7.457, 7.399], [6.122, 0.621, 1.818], [5.47, 5.615, 10.936], [4.209, 10.308, 11.086], [8.111, 6.843, 10.12], [10.507, 1.334, 9.663], [1.602, 3.376, 9.614], [7.274, 9.061, 2.992], [10.421, 1.79, 4.628], [9.52, 7.876, 1.22], [4.591, 4.783, 2.548], [2.837, 2.846, 1.121], [8.386, 10.702, 5.131], [1.715, 8.58, 7.973]]}}, "structure_relaxed_by_dft": {"cubic_cell_side_angstrom": 11.176, "positions_angstrom": {"Al": [[4.712, 7.533, 4.305], [10.818, 10.648, 0.786], [2.938, 1.518, 7.631]], "B": [[11.015, 8.162, 6.118], [6.653, 1.382, 5.901], [2.883, 9.882, 4.083], [9.549, 7.648, 8.018], [10.712, 4.33, 4.789], [5.704, 1.608, 7.948], [2.143, 10.7, 9.36], [2.272, 6.009, 8.492], [3.672, 7.623, 0.552], [5.776, 2.65, 3.892], [2.652, 6.544, 2.612], [0.991, 2.83, 6.081], [10.019, 3.782, 1.817]], "O": [[1.726, 3.308, 0.039], [5.304, 9.967, 9.977], [10.488, 7.287, 2.352], [4.191, 2.469, 0.31], [9.169, 6.696, 0.125], [5.535, 5.157, 1.306], [10.067, 7.41, 6.77], [6.232, 2.438, 5.149], [2.758, 6.918, 1.326], [7.389, 10.16, 8.433], [4.798, 7.055, 5.923], [6.905, 0.148, 5.369], [4.587, 1.147, 7.341], [3.207, 4.095, 2.096], [0.051, 1.797, 6.036], [9.856, 3.304, 4.424], [4.566, 6.985, 10.91], [3.063, 2.642, 9.115], [0.22, 0.382, 10.576], [1.686, 9.393, 9.372], [1.751, 4.851, 9.015], [2.44, 1.598, 2.025], [0.936, 10.555, 1.962], [8.836, 6.67, 8.663], [6.872, 1.628, 7.245], [9.116, 10.233, 6.47], [5.396, 3.957, 3.646], [1.974, 0.241, 8.231], [0.322, 2.554, 9.081], [4.81, 0.042, 1.08], [2.422, 11.063, 4.019], [7.323, 8.266, 10.202], [5.644, 8.042, 8.2], [6.019, 8.168, 3.449], [0.687, 9.007, 6.802], [1.598, 6.478, 3.405], [9.669, 8.896, 8.602], [3.595, 6.182, 8.13], [3.391, 8.75, 4.14], [3.97, 6.202, 3.248], [0.359, 1.505, 3.507], [3.225, 8.651, 7.356], [9.555, 0.506, 1.433], [11.08, 4.381, 1.927], [10.197, 9.094, 0.464], [9.241, 0.717, 4.488], [7.13, 1.395, 0.82], [1.382, 7.034, 8.36], [0.655, 4.072, 5.549], [5.624, 1.684, 2.945], [5.668, 2.121, 9.242], [8.086, 8.237, 1.874], [2.219, 2.632, 6.558], [6.823, 10.511, 2.465], [4.695, 4.501, 10.029], [8.913, 3.104, 1.664], [9.303, 2.072, 10.493], [6.92, 5.738, 10.297], [10.443, 5.588, 4.382], [3.628, 8.966, 0.635], [0.044, 8.047, 4.772], [8.274, 9.369, 4.224], [2.994, 11.119, 10.378], [9.728, 0.437, 8.555]], "Si": [[0.015, 6.829, 3.695], [8.727, 1.694, 0.789], [8.984, 10.273, 8.073], [1.458, 0.602, 2.798], [4.492, 2.912, 9.971], [6.399, 9.105, 9.178], [4.349, 7.466, 7.4], [6.116, 0.618, 1.822], [5.45, 5.615, 10.917], [4.194, 10.311, 11.09], [8.097, 6.841, 10.109], [10.507, 1.343, 9.655], [1.605, 3.381, 9.607], [7.273, 9.046, 2.983], [10.411, 1.782, 4.633], [9.521, 7.871, 1.203], [4.594, 4.781, 2.548], [2.832, 2.848, 1.126], [8.378, 10.685, 5.129], [1.714, 8.585, 7.972]]}}, "run_times": ["melt and quench on the learned potential PET-MAD-S 1.6 (with VASP's single points, to correct its pressure), 6 runs (97 to 100 atoms): 3,500 to 4,673 s each on 4 vCPUs (Intel Xeon).", "r²SCAN+rVV10 relaxation in VASP, 6 runs (97 to 100 atoms): 203 to 853 s each on 16 vCPUs (AMD EPYC, Intel Xeon).", "r²SCAN response to a field in VASP, 4 runs (97 to 100 atoms): 749 to 1,749 s each on 16 vCPUs (AMD EPYC, Intel Xeon).", "r²SCAN response to a field in VASP (again, by damped steps, as the Born charges had missed their sum rule), 4 runs (97 to 100 atoms): 841 to 2,230 s each on 16 vCPUs (AMD EPYC, Intel Xeon).", "r²SCAN+rVV10 force constants in VASP, 4 runs (97 to 100 atoms): 461 to 845 s each on 16 vCPUs (AMD EPYC, Intel Xeon).", "r²SCAN+rVV10 elastic constants in VASP, 6 runs (97 to 100 atoms): 811 to 1,309 s each on 16 vCPUs (AMD EPYC).", "HSE06 levels in VASP, 4 runs (97 to 100 atoms): 123 to 192 s each on 16 vCPUs (AMD EPYC, Intel Xeon).", "r²SCAN optical spectrum in VASP, 4 runs (97 to 100 atoms): 321 to 651 s each on 16 vCPUs (AMD EPYC, Intel Xeon)."]}